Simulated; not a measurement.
{"material": "amorphous SiO₂/largely crystalline HfO₂ with an oxide layer of 75% Sr and 25% La", "family": "dipole layers between amorphous silica and largely crystalline hafnia", "design": {"dopant": "La", "codopant": "Sr", "share": 75}, "added_cations_1e14_per_cm2": {"La": 1.81, "Sr": 5.44}, "method": "Learned potentials made this structure. NEP89 quenched the two films, and PET-MAD relaxed them, and then, with every mass set to 25 u, melted the middle of the stack at 5000 K, held it at 3200 K for 4.5 ps, cooled it to 1400 K in 9 ps and then to 100 K, and relaxed it. r²SCAN in our DFT code at 500 eV (PAW, Γ point, dipole correction) then relaxed it for up to 12 steps, towards 0.12 eV/Å. Atoms tagged 0 stayed where the potentials put them, and those tagged 2 moved as one body. The undoped stacks' and crystalline oxides' values were calculated beforehand in our DFT code, with the same PAW files. A threshold shift is the vacuum step of a blank, which is the same stack with a layer of HfO₂, less this stack's.", "check_against_measurements": {"summary": "This method missed its check against measured shifts twice. At first, against the stack with no layer, only three of La, Al, Y, Mg and Sc had the right sign, where four were asked. The blank was brought in after that, and Ti, Ta, Sr and three lanthanides were tried, the last with Y standing in for them in the melt. Differences between layers were then 0.32 V off (root mean square), where 0.25 was allowed and predicting no change gives 0.44. Against the blank, ten of the 11 shifts were too negative, and two of the three measured as positive weren't reproduced. The most negative shift was about twice the largest reported for it, and for the four new elements with negative measured shifts, differences were no better than predicting none. So the check supports a large change's direction, and not its size. Most measured doses are unknown, and two values are inferred from abstracts. The other elements, and the gap, thickness and energy, are unchecked.", "properties": {"threshold shift": {"bar": "missed, with differences between layers 0.32 V off, where 0.25 was allowed and predicting no change gives 0.44, and two of three measured positive shifts not reproduced", "least_change_taken_as_resolved": "0.75 V"}}}, "limits": "There is no silicon channel, gate metal or fixed charge, and the layer was put at the interface by hand. The potentials have no explicit long-range electrostatics. PET-MAD's energies favour large dipoles more than r²SCAN's do, so it probably exaggerates differences between layers. The slab's free faces can set its gap. The melt's height is fixed by an assumed volume for each oxide, which the added thickness mostly repeats.", "zero_of_the_shifts": "The blank only adds HfO₂ to HfO₂, which should shift nothing, yet its vacuum step lies 0.26 ± 0.05 V from that of the stack with no layer, for an unknown cause. So the zero of these shifts is unsure by about that much, and those from the blank were mostly more negative than the measured ones.", "cells": 128, "threshold_shift_V": {"mean": -1.017, "standard_error": 0.077}, "added_thickness_angstrom": {"mean": 2.643, "standard_error": 0.023}, "slab_gap_r2SCAN_plus_HSE06_opening_eV": {"mean": 4.723, "standard_error": 0.045}, "energy_per_cation_from_crystalline_oxide_eV": {"mean": -0.942, "standard_error": 0.03}, "single_cells_shifts_V": [-1.3, -1.02, -0.26, 0.48, -1.36, 0.69, -1.35, -2.12, -1.34, -2.35, -0.75, -1.96, -1.34, -1.14, 0.49, -0.58, -1.63, -1.81, -1.1, -2.05, -2.25, -0.82, -1.47, -1.13, -0.68, -0.63, -2.02, -1.15, -1.64, 0.72, -1.46, -0.49, -1.6, -0.07, 0.63, -1.1, -2.14, -3.41, -0.61, -2.27, -0.92, -0.23, -1.2, -1.07, -1.92, -0.09, -0.0, 0.4, -1.64, -2.55, -1.38, -0.72, -0.45, -1.55, 0.18, -1.48, -1.31, -1.55, -0.33, -1.78, -0.77, -0.7, -0.92, -0.61, -1.4, -0.47, -0.76, -3.06, -1.73, -0.06, -0.75, 0.6, -0.02, -0.3, -0.45, -1.32, -0.81, -0.53, -2.24, -0.76, -0.15, -1.29, -1.2, 0.07, -0.22, -1.46, -0.79, -0.93, -2.01, -1.75, 0.09, -0.61, -0.23, -0.34, 0.74, 0.36, -1.46, -0.39, -1.64, -2.19, -1.74, -1.75, -0.28, -1.34, 0.51, -0.4, -0.57, -0.79, -4.02, -0.76, -1.95, -1.55, -1.75, -1.54, -0.54, -1.67, -2.01, -2.13, -0.95, -1.21, -0.09, -1.74, -0.3, -1.55, -0.81, -1.28, 0.67, -1.14], "report": "Means over 128 cells, each ± its standard error. Of its oxygens, 49% also bind Si and 56% Hf. Its depths have a standard deviation of 2.0 Å.\nSr: effective coordination number 5.2, with Sr–O bonds of 2.53 Å. Of its oxygens, 55% also bind Si and 53% Hf. Its depths have a standard deviation of 2.2 Å.\nAgainst the stack with no layer, Si–O–Si bridges change by −2.1 ± 0.2 a cell, and oxygens on just one Si by +4.3 ± 0.4. Against the blank, whose HfO₂ itself opens about two bridges, they change by −0.1 ± 0.2 and +0.2 ± 0.4.\nThickness added to the stack with no layer: +2.64 ± 0.02 Å. The melt was held 2.67 Å taller, by an assumed 36.8 Å³ for each added cation with its oxygen, so this thickness mostly repeats an input.\nGap of the whole slab: 4.72 ± 0.05 eV, against 5.09 in the blank. It is r²SCAN's mean of 3.75 eV, plus the 0.98 eV that HSE06 adds in 4 of the cells.\nIn r²SCAN the highest filled state lies 94% on O, with 28% in the two unmelted outer layers. In r²SCAN the lowest empty state lies 52% on O, 25% on Hf, 10% on Si, 7% on La, 6% on Sr, with 48% in the two unmelted outer layers. A state's shares are as our DFT code divides it among the atoms, and another division would give other shares.\nEnergy to take in a cation from La₂O₃ (space group 164, relaxed in r²SCAN in VASP) and SrO (space group 225, relaxed in r²SCAN in VASP): −0.94 ± 0.03 eV. It includes what the fast quench leaves in the glass.\nr²SCAN's root mean square force on the melted atoms was 0.23 eV/Å before it relaxed them. The largest force left in a cell has a median of 0.11 eV/Å, and is at most 4.43.", "run_times": ["melt and quench of 2 cells with the learned potential PET-MAD, 64 runs (161 atoms): 2,054 to 5,359 s each on 4 vCPUs (AMD EPYC, Intel Xeon).", "r²SCAN relaxation in our DFT code, 128 runs (161 atoms): 134 to 1,491 s each on 16 vCPUs (AMD EPYC, Intel Xeon).", "HSE06 single point in our DFT code, 4 runs (161 atoms): 350 to 534 s each on 16 vCPUs (AMD EPYC)."]}